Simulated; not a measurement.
{"formula": "GaSBr7", "space_group": "Pc", "property": "Bader charges", "method": {"name": "r²SCAN+rVV10, with Bader's analysis of the density", "program": "our DFT code", "known_error": "In our tests on over 100 crystals, our DFT code's and VASP's mean charges of an element differed by 0.01 e in the median, and by about 0.3 e at most, in perchlorates, where our DFT code's match a calculation with all the electrons."}, "notes": ["Sites are numbered by element in the order of the structure's list, and are given only where an element's atoms differ by 0.05 e or more.", "A Bader charge is not an oxidation state: in a salt it's usually smaller, and in an alloy it also counts how the atoms share the space.", "Our own script averages the atoms' charges, and gives any maximum of the density on a bond between two like atoms of a non-metal or metalloid to those atoms.", "The remaining notes are on the crystal's structure and ground state.", "In a crystal of molecules, the gap in r²SCAN+rVV10 was typically 35 to 45% narrower than by G₀W₀ in our tests."], "caution": "The crystal's structure or ground state is in some doubt; see the notes after the results.", "structure": {"cell": {"a": 7.198, "b": 6.559, "c": 12.656, "beta": 102.28}, "sites": [["Ga", "2a", 0, 0.0026, 0], ["S", "2a", 0.3594, 0.4074, 0.153], ["Br", "2a", 0.2966, 0.3773, 0.7758], ["Br", "2a", 0.2978, 0.0693, 0.9589], ["Br", "2a", 0.535, 0.169, 0.2548], ["Br", "2a", 0.5829, 0.4376, 0.5859], ["Br", "2a", 0.7618, 0.1647, 0.8716], ["Br", "2a", 0.9526, 0.3491, 0.4891], ["Br", "2a", 0.997, 0.1333, 0.1701]], "relaxed_in": "r²SCAN+rVV10", "starting_structure": "a calculated one from the Open Quantum Materials Database"}, "values": {"mean_charges_e": {"Ga": 1.4, "S": 0.36, "Br": -0.25}, "charges_of_unlike_sites_e": {"Br1": 0.04, "Br2": -0.46, "Br3": 0.06, "Br4": 0.02, "Br5": -0.44, "Br6": -0.48, "Br7": -0.49}, "mean_basin_volumes_Å3": {"Ga": 12.5, "S": 17.9, "Br": 36.7}}, "ground_state": {"method": "r²SCAN+rVV10", "program": "our DFT code", "energy_above_hull_meV_per_atom": 0, "magnetic_order": "none"}, "notes_on_the_results": {"notes": ["The remaining notes are on the crystal's structure and ground state.", "The crystal's relaxation moved far from the starting structure."]}, "run_times": {"this_property": ["Our DFT code, r²SCAN+rVV10 single point with Bader charges (18 atoms, 72 k-points): 21 s on 16 vCPUs (Intel Xeon)."]}}